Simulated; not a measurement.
{"material": "amorphous Si₆₃Ti₁₉Ba₁₈ oxide", "family": "silicate glasses and oxynitrides", "design": {"base": "Si", "second": "Ba", "second_percent": 18, "third": "Ti", "third_percent": 19, "fourth": null, "fourth_percent": 0, "nitrogen": 0}, "nominal_atomic_percent": {"Ba": 6.38, "O": 64.54, "Si": 22.34, "Ti": 6.74}, "method": "One cell of this glass, which learned potentials quenched from the melt and DFT then relaxed. One cell's values scatter about the glass's. Springs kept the hot anions from pairing. So fast a quench leaves more disorder than a real glass has, and the composition may really crystallise or unmix. VASP then calculated the cells in r²SCAN+rVV10 at one k-point, without spin. A cell counts as relaxed if no force is over 0.15 eV/Å. A learned potential proposes how the ions follow a strain or a field, and directions in which it slides are pinned. That can leave one cell's modulus a fifth too high. The moduli are Voigt's averages, an upper bound. Neighbours are counted within 1.32 times the cation's usual distance to its three nearest anions, and their means are over the cations. The mean bond length averages each kind of bond's median. The formation energy is from the elements' crystals and molecules, whose runs had their own cutoff and k-meshes, with no correction. The electrons' responses are plain r²SCAN's. The spectrum is of independent electrons on a finer mesh, with the empty bands raised by HSE06's shift. Tauc's line is fitted where α is 30,000 to 200,000 per cm, and no gap is given where it ends well below the cells' lowest transitions. The index is at 633 nm, from ε∞ in a finite field, with that spectrum's dispersion.", "check_against_measurements": {"summary": "Against measurements on dense films and bulk glasses of oxides and oxynitrides, this method's mean error, and its root-mean-square error in a change, were: density 1% low and 5% (45 cases); Young's modulus 18% low and 21% (29 cases); index 1% high and 3% (34 cases); dielectric constant κ 3% low and 37% (76 cases); Tauc gap 13% low and 23% (31 cases, and 1 with no value). Over amorphous materials of all sorts, they were 1% high and 2% for 50 bond lengths, and 1% high and 13% for 53 coordination numbers. No formation energy or thermal conductivity was compared.", "properties": {"density": {"bar": "met", "least_change_taken_as_resolved": "12%"}, "Young's modulus": {"bar": "missed, with an error in a change of 21% (23% among films), against a bar of 11% and 64% for predicting no change", "least_change_taken_as_resolved": "26%"}, "refractive index": {"bar": "missed, with an error in a change of 4.1% among films, against a bar of 3.5% and 19% for predicting no change", "least_change_taken_as_resolved": "7%"}, "dielectric constant κ": {"bar": "missed, with an error in a change of 37% (45% among films), against a bar of 15% and 90% for predicting no change", "least_change_taken_as_resolved": "57%"}, "Tauc gap": {"bar": "missed, with an error in a change of 23%, against a bar of 9% and 39% for predicting no change", "least_change_taken_as_resolved": "26%"}, "mean bond length": {"bar": "missed, with an error in a change of 2.7% among films, against a bar of 2% and 22% for predicting no change", "least_change_taken_as_resolved": "4%"}, "mean coordination number": {"bar": "missed, with an error in a change of 13% (15% among films), against a bar of 10% and 69% for predicting no change", "least_change_taken_as_resolved": "17%"}}}, "atoms_in_the_cell": {"Ba": 7, "O": 65, "Si": 23, "Ti": 6}, "density_g_per_cm3": 3.011, "youngs_modulus_gpa": 45.313, "mean_coordination": 4.583, "mean_bond_length_angstrom": 1.984, "formation_energy_ev_per_atom": -3.105, "bulk_modulus_gpa": 36.982, "shear_modulus_gpa": 17.485, "failures": [], "structure_from_the_learned_potential": {"cubic_cell_side_angstrom": 11.734, "positions_angstrom": {"Ba": [[6.456, 1.453, 3.64], [11.459, 6.294, 11.159], [9.169, 3.193, 1.117], [0.759, 1.726, 7.172], [9.302, 10.387, 0.898], [1.578, 11.434, 10.21], [3.72, 3.194, 11.695]], "O": [[1.907, 10.321, 1.098], [6.412, 10.784, 11.356], [4.19, 2.512, 2.976], [0.404, 8.542, 7.664], [7.552, 3.749, 3.255], [5.95, 9.708, 3.112], [7.621, 4.517, 8.851], [0.379, 6.105, 8.481], [2.906, 1.64, 9.11], [2.055, 7.855, 0.286], [1.45, 11.006, 7.561], [6.052, 2.22, 11.543], [8.687, 6.854, 9.326], [7.788, 0.835, 1.456], [6.809, 6.088, 4.488], [11.65, 2.457, 2.676], [1.48, 0.301, 2.915], [7.355, 8.571, 5.114], [8.744, 5.935, 2.6], [8.714, 1.273, 10.649], [5.25, 6.151, 9.048], [5.148, 10.589, 9.081], [2.851, 8.852, 6.804], [10.902, 11.591, 11.202], [9.611, 10.959, 6.476], [2.977, 5.384, 7.18], [10.33, 7.604, 3.8], [4.458, 6.86, 11.408], [5.19, 10.204, 6.529], [5.039, 7.646, 5.849], [6.945, 5.917, 11.023], [2.308, 4.91, 10.071], [8.352, 9.055, 7.886], [6.223, 8.385, 10.214], [0.277, 6.471, 5.861], [3.682, 8.663, 2.13], [1.073, 8.391, 2.689], [9.956, 7.113, 7.105], [11.463, 0.854, 4.831], [2.651, 1.005, 0.546], [1.838, 2.39, 4.433], [8.807, 1.469, 4.831], [7.262, 11.396, 7.632], [3.957, 11.26, 2.461], [3.424, 2.838, 6.802], [0.723, 9.585, 5.357], [11.058, 1.449, 9.121], [3.986, 9.426, 11.024], [7.31, 6.797, 7.025], [9.364, 4.838, 10.92], [2.121, 3.992, 2.39], [11.668, 4.952, 3.499], [5.015, 0.942, 7.501], [9.205, 5.124, 4.993], [8.125, 10.834, 3.95], [3.391, 4.444, 4.702], [10.659, 10.447, 3.304], [5.395, 4.57, 6.485], [5.014, 3.247, 8.861], [9.42, 11.029, 9.143], [10.115, 7.784, 1.106], [8.146, 8.527, 2.616], [2.695, 7.646, 9.52], [11.621, 4.365, 0.921], [3.739, 9.588, 4.52]], "Si": [[2.542, 11.724, 1.737], [7.414, 9.438, 3.753], [8.561, 7.481, 7.84], [2.995, 3.284, 3.619], [8.217, 5.451, 10.061], [5.491, 9.835, 10.462], [7.978, 5.125, 3.86], [5.764, 6.84, 10.436], [4.36, 9.809, 3.057], [0.696, 1.451, 3.719], [4.061, 2.103, 8.143], [5.668, 11.219, 7.692], [10.071, 0.57, 10.006], [4.205, 9.05, 5.969], [9.327, 7.432, 2.414], [8.703, 10.641, 7.763], [2.155, 8.807, 1.604], [3.782, 4.346, 6.253], [1.378, 9.6, 6.864], [3.306, 7.933, 10.968], [0.493, 3.964, 2.306], [11.569, 7.077, 7.311], [6.593, 7.227, 5.612]], "Ti": [[9.652, 0.036, 4.805], [7.099, 0.871, 11.554], [2.272, 5.973, 8.773], [10.775, 5.93, 4.647], [11.615, 9.131, 3.858], [5.933, 4.67, 8.227]]}}, "structure_relaxed_by_dft": {"cubic_cell_side_angstrom": 11.741, "positions_angstrom": {"Ba": [[6.461, 1.445, 3.597], [11.468, 6.273, 11.148], [9.185, 3.179, 1.115], [0.748, 1.735, 7.175], [9.336, 10.401, 0.913], [1.582, 11.464, 10.217], [3.719, 3.2, 11.7]], "O": [[1.912, 10.327, 1.09], [6.422, 10.778, 11.389], [4.192, 2.507, 2.961], [0.389, 8.549, 7.65], [7.547, 3.75, 3.246], [5.958, 9.708, 3.102], [7.629, 4.523, 8.866], [0.387, 6.109, 8.477], [2.894, 1.657, 9.122], [2.05, 7.856, 0.286], [1.437, 11.021, 7.578], [6.053, 2.208, 11.576], [8.695, 6.863, 9.338], [7.819, 0.82, 1.454], [6.81, 6.092, 4.491], [11.667, 2.44, 2.68], [1.488, 0.288, 2.917], [7.363, 8.579, 5.112], [8.766, 5.935, 2.617], [8.718, 1.277, 10.658], [5.258, 6.14, 9.044], [5.152, 10.618, 9.116], [2.841, 8.861, 6.803], [10.913, 11.6, 11.214], [9.603, 10.975, 6.47], [2.988, 5.399, 7.171], [10.338, 7.61, 3.802], [4.448, 6.862, 11.406], [5.196, 10.198, 6.566], [5.04, 7.655, 5.85], [6.945, 5.933, 11.033], [2.325, 4.93, 10.073], [8.372, 9.067, 7.901], [6.209, 8.389, 10.203], [0.269, 6.47, 5.85], [3.673, 8.662, 2.149], [1.054, 8.409, 2.689], [9.958, 7.111, 7.107], [11.48, 0.843, 4.839], [2.651, 1.016, 0.548], [1.849, 2.382, 4.436], [8.835, 1.473, 4.781], [7.264, 11.408, 7.654], [3.967, 11.265, 2.444], [3.422, 2.842, 6.807], [0.723, 9.613, 5.358], [11.068, 1.461, 9.137], [3.987, 9.434, 11.05], [7.314, 6.815, 7.031], [9.364, 4.841, 10.944], [2.115, 3.989, 2.395], [11.655, 4.938, 3.499], [5.004, 0.941, 7.518], [9.196, 5.121, 5.011], [8.129, 10.84, 3.954], [3.401, 4.44, 4.698], [10.656, 10.459, 3.312], [5.405, 4.563, 6.488], [5.015, 3.243, 8.879], [9.437, 11.052, 9.14], [10.136, 7.78, 1.101], [8.16, 8.531, 2.613], [2.692, 7.666, 9.516], [11.627, 4.35, 0.915], [3.761, 9.631, 4.532]], "Si": [[2.549, 11.729, 1.731], [7.42, 9.441, 3.748], [8.565, 7.489, 7.851], [2.999, 3.282, 3.617], [8.22, 5.459, 10.076], [5.492, 9.84, 10.485], [7.978, 5.122, 3.865], [5.757, 6.841, 10.433], [4.365, 9.817, 3.057], [0.708, 1.437, 3.725], [4.055, 2.11, 8.153], [5.668, 11.228, 7.716], [10.08, 0.577, 10.015], [4.205, 9.059, 5.979], [9.345, 7.435, 2.414], [8.707, 10.654, 7.77], [2.149, 8.81, 1.606], [3.791, 4.349, 6.253], [1.371, 9.615, 6.87], [3.298, 7.94, 10.97], [0.487, 3.954, 2.305], [11.572, 7.076, 7.306], [6.595, 7.235, 5.617]], "Ti": [[9.666, 0.027, 4.792], [7.106, 0.86, 11.568], [2.281, 5.99, 8.766], [10.761, 5.93, 4.643], [11.614, 9.139, 3.872], [5.945, 4.656, 8.232]]}}, "run_times": ["melt and quench on the learned potential PET-MAD-S 1.6 (with VASP's single points, to correct its pressure), 6 runs (98 to 101 atoms): 5,660 to 8,773 s each on 4 vCPUs (AMD EPYC).", "r²SCAN+rVV10 relaxation in VASP, 6 runs (98 to 101 atoms): 350 to 4,278 s each on 16 vCPUs (AMD EPYC, Intel Xeon).", "r²SCAN response to a field in VASP, 4 runs (98 to 99 atoms): 1,610 to 4,553 s each on 16 vCPUs (AMD EPYC).", "r²SCAN response to a field in VASP (again, by damped steps, as the Born charges had missed their sum rule), 2 runs (99 atoms): 2,405 to 3,394 s each on 16 vCPUs (AMD EPYC).", "r²SCAN+rVV10 force constants in VASP, 4 runs (98 to 99 atoms): 550 to 1,632 s each on 16 vCPUs (AMD EPYC, Intel Xeon).", "r²SCAN+rVV10 elastic constants in VASP, 6 runs (98 to 101 atoms): 1,062 to 1,718 s each on 16 vCPUs (AMD EPYC, Intel Xeon).", "HSE06 levels in VASP, 4 runs (98 to 99 atoms): 244 to 521 s each on 16 vCPUs (AMD EPYC, Intel Xeon).", "r²SCAN optical spectrum in VASP, 4 runs (98 to 99 atoms): 747 to 1,899 s each on 16 vCPUs (AMD EPYC, Intel Xeon)."]}